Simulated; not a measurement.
{"formula": "KV(HPO3)2", "space_group": "Cmc2_1", "property": "a calculation that gave no result", "of": {"calculation": "piezoelectricity"}, "method": {"name": "piezoelectricity, for the crystal as relaxed in r²SCAN+U (U = 1 eV on V)", "program": "dft"}, "notes": ["Perturbation theory here doesn't take r²SCAN+U with spin. So this calculation moves atoms for the vibrations and the Born charges, and takes the electronic permittivity from HSE06, or failing that from PBEsol. It also repeats the whole in PBEsol, for comparison.", "The remaining notes are on the crystal's structure and ground state.", "In our tests on oxides, the gap in r²SCAN with a U missed measured ones by 0.5 eV on average, and was about as often too wide as too narrow.", "r²SCAN+U can choose the wrong magnetic order, or give one to a crystal that really has none.", "With a U, an order of the d orbitals can distort a crystal far more than it really does."], "caution": "The crystal's structure or ground state is in some doubt; see the notes after the results.", "structure": {"cell": {"a": 5.318, "b": 9.311, "c": 12.186}, "sites": [["K", "4a", 0, 0.1646, 0], ["V", "4a", 0, 0.1683, 0.2954], ["H", "4a", 0, 0.1674, 0.5506], ["H", "4a", 0, 0.4984, 0.7386], ["P", "4a", 0, 0.1661, 0.6649], ["P", "4a", 0, 0.4978, 0.8527], ["O", "4a", 0, 0.0089, 0.6975], ["O", "4a", 0, 0.3472, 0.394], ["O", "8b", 0.2358, 0.4175, 0.8924], ["O", "8b", 0.2383, 0.2463, 0.6983]], "relaxed_in": "r²SCAN+U (U = 1 eV on V)", "starting_structure": "a calculated one from the Materials Cloud three-dimensional crystals database, as copied in the data set Massive Atomic Diversity"}, "ground_state": {"method": "r²SCAN+U", "program": "dft", "energy_above_hull_meV_per_atom": 0, "magnetic_order": "ferromagnetic", "kind_of_order_is_decided_in_this_method": false}, "notes_on_the_results": {"notes": ["Under a small strain the magnetic atoms' orbitals changed their filling, so the response couldn't be followed.", "The remaining notes are on the crystal's structure and ground state.", "The crystal's relaxation began in space group P6_3mc with 24 atoms in the primitive cell, and didn't keep that symmetry.", "The magnetic order is undecided, since the lowest states are too close to rank with confidence.", "The gap depends on the order: in r²SCAN+U and on the same k-points, another state, with opposed spins and no net moment, has a gap that is 0.33 eV wider."]}, "run_times": {"this_calculation": ["r²SCAN+U finite-difference Γ-point phonons with their ground state (24 atoms, 80 k-points, spin-polarised): 15 min on 16 vCPUs (AMD EPYC).", "r²SCAN+U single point with Berry-phase polarisation, 50 runs (24 atoms, 147 k-points, spin-polarised): 16 to 65 s each on 16 vCPUs, summing to 34 min.", "HSE06 single point (24 atoms, 32 k-points, spin-polarised): 4.4 min on 16 vCPUs (AMD EPYC).", "HSE06 DFPT permittivity and Born charges with their ground state (24 atoms, 32 k-points, further k-points of its own for the field's response, spin-polarised): 3.9 min on 32 vCPUs (AMD EPYC).", "Together these used 16 vCPU-hours."]}}